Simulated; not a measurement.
{"formula": "Er3CoGaS7", "space_group": "P6_3", "property": "relaxed structure and formation energy", "method": {"name": "r²SCAN", "program": "our DFT code", "known_error": "On compounds of trivalent lanthanides with 4f in the core in our tests, it missed measured volumes by 1.5% and five formation enthalpies by 0.1 eV per atom on average. Its competing phases and elements may have used one too. Put on one zero, their energies agreed within 0.13 meV per atom in nine of ten, but about one magnetic run in fifty ended in another state."}, "notes": ["A learned potential took the relaxation's first steps, and DFT finished it. No distortion of lower symmetry was looked for, except any that an order of spins or orbitals brings, so the crystal may be unstable against one.", "The hull is built from a list of measured and predicted phases of these elements, in the same method. Most of those were relaxed by a learned potential and then loosely by DFT, which in a few left the potential's cell as it was.", "A label such as S1 counts that element's sites, in the structure's order.", "Our list of phases has no other structure of this formula, so none was compared.", "Er is calculated as trivalent, with its 4f electrons held in the core, so their moment and levels are left out. Its PAW file is pslibrary's, regenerated with an added f projector that was set by agreement with VASP.", "Holding 4f in the core leaves false steps in formation energy from one lanthanide to the next. The energy above the hull mostly cancels these steps. A frozen 4f shell overstates the lanthanides' contraction. In our r²SCAN tests against measured cells, insulators' volumes were typically 2% too large with Pr or Nd and 1 to 2% too small with Dy to Tm, against 0.5% too large with Y, La or Lu.", "Its gap is called direct or indirect in the zone of the magnetic cell, which is 4 times as large as the crystal's primitive cell and folds its bands.", "r²SCAN can choose the wrong magnetic order, or give one to a crystal that really has none."], "caution": "Some of these results are doubtful; see the notes after them.", "structure": {"cell": {"a": 9.509, "c": 6.121}, "sites": [["Er", "6c", 0.1554, 0.3774, 0], ["Co", "2a", 0, 0, 0.33], ["Ga", "2b", "1/3", "2/3", 0.4274], ["S", "2b", "1/3", "2/3", 0.7937], ["S", "6c", 0.0876, 0.5679, 0.2667], ["S", "6c", 0.1043, 0.2372, 0.5948]], "relaxed_in": "r²SCAN", "before_relaxation": {"source": "a calculated one from the Materials Project", "space_group": "P6_3", "cell": {"a": 9.478, "c": 6.121}, "sites": [["Er", "6c", 0.155, 0.3735, 0], ["Co", "2a", 0, 0, 0.3335], ["Ga", "2b", "1/3", "2/3", 0.4281], ["S", "2b", "1/3", "2/3", 0.7962], ["S", "6c", 0.0843, 0.5661, 0.2679], ["S", "6c", 0.0974, 0.2256, 0.5906]]}}, "values": {"formation_energy_eV_per_atom": -1.726, "energy_above_hull_meV_per_atom": 37, "band_gap_eV": 0.7, "gap_is_direct": true, "least_direct_gap_eV": 0.7, "density_g_per_cm3": 5.92, "volume_Å3_per_atom": 19.97, "magnetic_order_without_4f_moments": "antiferromagnetic", "kind_of_order_is_decided_in_this_method": false, "net_moment_without_4f_moments_μB_per_formula_unit": 0.0, "dimensions_of_bonding": 3, "is_polar": true, "nearest_neighbours_Å": {"Ga–S": 2.24, "Co–S": 2.43, "Er–S": 2.71}, "neighbours": {"Er": "7 S at 2.71 to 2.97 Å [2 more S at 3.81 to 3.82 Å]", "Co": "6 S (3 at 2.43 and 3 at 2.54 Å) [CoS₆ octahedron, angles 84 to 94°]", "Ga": "4 S (1 at 2.24 and 3 at 2.26 Å) [GaS₄ tetrahedron, angles 102 to 116°]", "S1": "1 Ga at 2.24 Å and 3 Er at 2.71 Å", "S2": "1 Ga at 2.26 Å and 3 Er (1 at 2.74, 1 at 2.80 and 1 at 2.97 Å)", "S3": "2 Co at 2.43 and 2.54 Å and 3 Er (1 at 2.73, 1 at 2.74 and 1 at 2.86 Å)"}, "shortest_distances_of_other_pairs_Å": {"Co–Co": 3.06, "Er–Co": 3.29, "Er–Ga": 3.55}, "lowest_mixture_of_other_formulas": [{"formula": "Er2S3", "space_group": "Ia-3", "share_of_atoms": 0.625, "formation_energy_eV_per_atom": -2.407, "structure_is_by_analogy": true}, {"formula": "CoGa2S4", "space_group": "I-4", "share_of_atoms": 0.292, "formation_energy_eV_per_atom": -0.743, "structure_is_from": "the Materials Project"}, {"formula": "CoS", "space_group": "F-43m", "share_of_atoms": 0.083, "formation_energy_eV_per_atom": -0.51, "structure_is_from": "our own calculations"}], "energy_above_that_mixture_meV_per_atom": 37}, "notes_on_the_results": {"notes": ["Through its 7 S, Er shares a face with 1 Co, edges with 4 Er, 1 Co and 1 Ga, and corners with 6 Er, 1 Co and 2 Ga. Through its 6 S, Co shares faces with 3 Er and 2 Co, edges with 3 Er, and corners with 3 Er. Through its 4 S, Ga shares edges with 3 Er, and corners with 6 Er.", "The formation energy is relative to hcp Er (taken without spin, though weak 5d moments would lower that metal by about 20 meV per atom in r²SCAN with 4f frozen), ferromagnetic fcc Co (lower in r²SCAN than its usual form), α-Ga and orthorhombic S₈.", "The Er₂S₃ in the mixture lies 11 meV per atom below a measured form, which is in space group P2_1/m (COD 1526828).", "The relaxed crystal is itself among the listed phases, one from the Materials Project, and the Materials Project or the COD lists a sample in its space group.", "The magnetic order is undecided, since the states that were compared may fill their orbitals differently.", "In its magnetic order, a distortion shifts atoms by up to 0.03 Å, which is averaged out in the structure that is given. Before that averaging, half of Co has 6 S at 2.43 to 2.54 Å and half has 6 S at 2.42 to 2.56 Å.", "Without a U, the gap in r²SCAN of a compound with moments on an open d shell can be several times too narrow."]}, "run_times": {"relaxation_and_ground_state": ["The learned potential PET-OMat, first guess at the structure, which DFT may not use (24 atoms): 8 s on 4 vCPUs (AMD EPYC).", "Our DFT code, r²SCAN single point (24 atoms, 36 k-points, spin-polarised): 46 s on 4 vCPUs (AMD EPYC).", "Our DFT code, r²SCAN single point, 27 runs: from 13 s (24 atoms, 175 k-points, light settings) to 19 min (48 atoms, 126 k-points, spin-polarised, light settings) on 16 vCPUs (AMD EPYC), summing to 73 min.", "Our DFT code, r²SCAN single point (96 atoms, 84 k-points, spin-polarised, light settings): 9.1 min on 32 vCPUs (AMD EPYC).", "Our DFT code, r²SCAN relaxation, 7 runs (spin-polarised): from 40 s (24 atoms, 45 k-points, 7 steps) to 24 min (96 atoms, 24 k-points, 9 steps) on 16 vCPUs (AMD EPYC), summing to 43 min.", "Our DFT code, r²SCAN single point (24 atoms, 175 k-points, spin-polarised, light settings): 73 s on 16 vCPUs (AMD EPYC).", "Our DFT code, r²SCAN single point with band energies, 2 runs (96 atoms, 24 k-points, spin-polarised): 6.2 min (bands at 10 k-points) and 12 min (bands at 40 k-points) on 16 vCPUs (AMD EPYC).", "Together these used 41 vCPU-hours."]}}